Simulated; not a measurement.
{"formula": "C10H14Cu2N4O8", "space_group": "P-1", "property": "magnetic ground state among collinear orders", "method": {"name": "r²SCAN+rVV10", "program": "dft", "known_error": "On insulators without a U in our tests, it told rightly whether a magnet has a net moment or is an antiferromagnet in 124 of 135, missed measured ordered moments by 0.4 μB on average, and gave an order to 9 of 22 that really have none. Its competing phases and elements may have used any of our builds. Put on one zero, their energies agreed within 0.13 meV per atom in nine of ten, but about one magnetic run in fifty ended in another state."}, "notes": ["The formula unit of a net moment is CuC₅O₄N₂H₇.", "The moments are spins alone, and a site's is that within a sphere whose radius is about 0.4 of its atom's shortest bond.", "A label such as Cu1 counts that element's sites, in the structure's order.", "r²SCAN binds monovalent Cu in oxides too weakly against divalent Cu and the metal, by about 0.1 eV for each Cu atom in our test against measurement. So it makes Cu₂O unstable against CuO and Cu, though the real one is stable.", "Without a U, the gap in r²SCAN+rVV10 of a compound with moments on an open d shell can be several times too narrow."], "caution": "Some of these results are doubtful; see the notes after them.", "values": {"magnetic_order": "ferrimagnetic", "kind_of_order_is_decided_in_this_method": false, "net_moment_μB_per_formula_unit": 0.5, "magnetisation_T": 0.034, "site_moments_μB": {"Cu1": 0.67, "Cu2": -0.61, "Cu3": 0.67, "O3": 0.07, "O4": 0.05, "O5": 0.05, "N1": -0.04, "N2": 0.04}, "list_of_orders": [{"order": "the ground state's order (spins opposed in none of the Cu1–Cu3 pairs at 3.24 Å, all of the Cu2–Cu3 pairs at 3.41 Å and none of the Cu3–Cu3 pairs at 6.18 Å)", "energy_meV_per_magnetic_atom": -54}, {"order": "spins opposed in none of the Cu1–Cu3 pairs at 3.24 Å, all of the Cu2–Cu3 pairs at 3.41 Å and all of the Cu3–Cu3 pairs at 6.18 Å", "energy_meV_per_magnetic_atom": -54}, {"order": "spins opposed in all of the Cu1–Cu3 pairs at 3.24 Å, all of the Cu2–Cu3 pairs at 3.41 Å and none of the Cu3–Cu3 pairs at 6.18 Å", "energy_meV_per_magnetic_atom": -49}, {"order": "parallel spins", "energy_meV_per_magnetic_atom": 0}]}, "structure": {"cell": {"a": 6.816, "b": 10.315, "c": 10.348, "alpha": 105.72, "beta": 96.19, "gamma": 100.6}, "sites": [["Cu", "1a", 0, 0, 0], ["Cu", "1g", 0, 0.5, 0.5], ["Cu", "2i", 0.0674, 0.3179, 0.1863], ["C", "2i", 0.1509, 0.7264, 0.3828], ["C", "2i", 0.1669, 0.6124, 0.1761], ["C", "2i", 0.2103, 0.2348, 0.9233], ["C", "2i", 0.2188, 0.025, 0.6553], ["C", "2i", 0.2806, 0.2772, 0.8055], ["C", "2i", 0.2802, 0.1785, 0.6814], ["C", "2i", 0.3432, 0.4173, 0.8169], ["C", "2i", 0.3441, 0.2218, 0.5733], ["C", "2i", 0.4016, 0.4598, 0.7078], ["C", "2i", 0.4018, 0.3613, 0.5855], ["O", "2i", 0.0079, 0.6662, 0.6378], ["O", "2i", 0.034, 0.9671, 0.6379], ["O", "2i", 0.102, 0.1332, 0.1694], ["O", "2i", 0.1845, 0.1078, 0.9143], ["O", "2i", 0.1772, 0.3287, 0.0202], ["O", "2i", 0.2498, 0.734, 0.9404], ["O", "2i", 0.3604, 0.9621, 0.6408], ["O", "2i", 0.4895, 0.7903, 0.7702], ["N", "2i", 0.0974, 0.5944, 0.3702], ["N", "2i", 0.1086, 0.5225, 0.2404], ["N", "2i", 0.1953, 0.7412, 0.2628], ["N", "2i", 0.2487, 0.865, 0.2301], ["H", "2i", 0.0397, 0.0998, 0.239], ["H", "2i", 0.0124, 0.7508, 0.6133], ["H", "2i", 0.1662, 0.8117, 0.4737], ["H", "2i", 0.1498, 0.924, 0.2682], ["H", "2i", 0.1892, 0.5911, 0.0715], ["H", "2i", 0.2714, 0.8034, 0.0287], ["H", "2i", 0.351, 0.765, 0.8866], ["H", "2i", 0.3455, 0.494, 0.9124], ["H", "2i", 0.3474, 0.1449, 0.479], ["H", "2i", 0.3926, 0.9161, 0.2818], ["H", "2i", 0.3645, 0.1695, 0.2051], ["H", "2i", 0.4459, 0.5694, 0.7189], ["H", "2i", 0.4476, 0.3912, 0.4986], ["H", "2i", 0.4299, 0.8462, 0.7211]], "relaxed_in": "r²SCAN+rVV10", "starting_structure": "a measured one from the Crystallography Open Database"}, "ground_state": {"method": "r²SCAN+rVV10", "program": "dft", "energy_above_hull_meV_per_atom": 220}, "notes_on_the_results": {"notes": ["By their coarse meshes of k-points, the list's energies can be several meV off.", "Its volume ends 7% smaller than in the measured structure from which it began. The calculation leaves out thermal and zero-point expansion.", "The magnetic order is undecided, since the lowest states are too close to rank with confidence. One of them has opposed spins and no net moment, and the values are for another. Spins are parallel out to 3.24 Å, and opposed in all of the Cu2–Cu3 pairs at 3.41 Å.", "This is the lowest state found from 30 collinear starts. The list's distances and energies, per Cu, are from rougher runs with fewer k-points, on one structure close to the final one. With the two compared states relaxed and with the full k-points, this state lies 47 meV per Cu below parallel spins. The list leaves out further states, from −26 up."]}}